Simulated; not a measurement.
{"formula": "SrZn4Si2", "space_group": "Cmmm", "property": "orbital make-up of the electronic states", "method": {"name": "r²SCAN, with Löwdin's projections of the states", "program": "our DFT code", "known_error": "In our tests on 61 crystals, our DFT code and VASP agreed within 0.05 eV on a centre and 1 point on a share nine times in ten, but another choice of orbitals often changes a share by 10 to 60% of itself, and typically moves a centre by 0.1 eV, or by 0.3 for an early metal's d and 0.7 for a metal's p."}, "notes": ["Our DFT code projects the states on free atoms' orbitals, made orthogonal by Löwdin's method, and our own script averages over energy, so counts and shares are approximate.", "A shell's centre is the mean energy of the middle 80% of its filled states, over all its element's atoms, and its marks are the means around their 10% and 90% points. Its count includes its share of the bonds, so a formally empty shell has one too.", "In our tests against measurement (in arXiv:1505.05245 and arXiv:2007.11150), r²SCAN put the d states of Zn and Cd 1.6 to 3.2 eV too high.", "Energies are from the Fermi level, and states are counted down to −17 eV. A shell may have gaps between its marks, so its centre is a mean and needn't be a level. Weight in a distant band can pull a mark far out, and the centre too.", "Densities of states are of both spins, and are converged to about 5%, except beside narrow peaks and in dips. Those at the Fermi level are averaged over about 0.1 eV, so beside a steep edge they take in its tail.", "The empty d shell of Sr is projected on for the shares, and not for the counts.", "The d shell of Sr is wide enough to take in part of the neighbours' states, so its weight at the Fermi level can be too high."], "caution": "Some of these results are doubtful; see the notes after them.", "structure": {"cell": {"a": 4.171, "b": 14.288, "c": 4.15}, "sites": [["Sr", "2a", 0, 0, 0], ["Zn", "4i", 0, 0.3089, 0], ["Zn", "4j", 0, 0.1837, 0.5], ["Si", "4j", 0, 0.412, 0.5]], "relaxed_in": "r²SCAN", "starting_structure": "a calculated one from the Alexandria database"}, "values": {"filled_shells": {"Zn 3d": {"electrons_per_atom": 10.0, "centre_eV": -7.99, "lower_mark_eV": -8.5, "upper_mark_eV": -7.5}, "Si 3p": {"electrons_per_atom": 3.8, "centre_eV": -3.44, "lower_mark_eV": -7.4, "upper_mark_eV": -1.1}}, "states_at_the_fermi_level_per_eV_per_atom": 0.22, "mean_states_per_eV_per_atom_in_ranges_from_the_fermi_level": {"−1.5 to 0 eV": 0.25, "−0.3 to 0 eV": 0.22, "0 to 0.3 eV": 0.22, "0 to 1.5 eV": 0.29}, "shares_at_the_fermi_level_percent": {"Si 3p": 27, "Sr 4d": 23, "Zn 3d": 2, "the rest": 48}, "states_at_the_fermi_level_per_eV_per_atom_of_its_element": {"Sr 4d": 0.35, "Zn 3d": 0.008, "Si 3p": 0.21}}, "ground_state": {"method": "r²SCAN", "program": "our DFT code", "energy_above_hull_meV_per_atom": 90, "magnetic_order": "none"}, "notes_on_the_results": {"notes": ["Within 1.5 eV of the Fermi level the density of states, per eV and atom and averaged over about 0.1 eV, is highest (0.42) at the upper end of that range. Within 1.5 eV of the Fermi level it is lowest (0.20) at +0.40 eV.", "The rest of the states lies in shells that aren't named, such as most elements' outer s, or in no orbital, as between the atoms. At the Fermi level it is so large that the named shells are a poor description. Most metals' empty p shells aren't projected on, so their neighbours' counts and shares take in part of that weight."]}, "run_times": {"this_property": ["Our DFT code, r²SCAN single point with density of states, 2 runs (7 atoms, 9×9×9 k-mesh, 16×16×16 k-mesh for the density of states): 18 to 48 s each on 16 vCPUs (Intel Xeon).", "Of these, the runs added for the analysis of the shells (methods run: r²SCAN) used 13 vCPU-minutes.", "Of these, the runs added for the analysis of the Fermi level (methods run: r²SCAN) used 4.8 vCPU-minutes.", "A calculation may also rest on runs that weren't added for it."]}}